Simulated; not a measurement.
{"formula": "Ba2Pd6GeBi", "space_group": "C2/m", "property": "electric field gradients and quadrupole couplings", "method": {"name": "r²SCAN", "program": "our DFT code", "known_error": "In our tests on 74 crystals, 83 quadrupole couplings of various elements lay typically 10% from the measured ones, and within 25% four times in five, though small ones can be far off."}, "notes": ["The gradients are for atoms at rest. Vzz is the tensor's principal value of largest size. A coupling is the size of eQVzz/h, for the isotope's tabulated quadrupole moment Q (Stone, IAEA, INDC(NDS)-0833, 2021, and for Bi arXiv:2503.19488). A site's number counts its element's sites in the structure's order. The gradients are calculated with harder PAW data than usual, which can change the gradients at elements other than Bi by about a tenth.", "Spin–orbit coupling is left out, which can move the gradients at and beside Bi. In our tests it moved some heavy elements' by next to nothing, and Bi's in Bi₂Se₃ by over half."], "caution": "Some of these results are doubtful; see the notes after them.", "structure": {"cell": {"a": 12.269, "b": 5.762, "c": 8.576, "beta": 129.02}, "sites": [["Ba", "4i", 0.2558, 0, 0.7152], ["Pd", "4i", 0.2442, 0, 0.112], ["Pd", "8j", 0.0288, 0.2435, 0.7912], ["Ge", "2a", 0, 0, 0], ["Bi", "2d", 0, 0.5, 0.5]], "relaxed_in": "r²SCAN", "starting_structure": "a calculated one from the Alexandria database"}, "values": {"sites": {"Ba": {"Vzz_1e21_V_per_m2": 3.88, "asymmetry": 0.61, "isotope": "137Ba", "quadrupole_coupling_size_MHz": 22.1, "highest_NQR_line_MHz": 11.7}, "Pd1": {"Vzz_1e21_V_per_m2": -7.96, "asymmetry": 0.19, "isotope": "105Pd", "quadrupole_coupling_size_MHz": 127, "highest_NQR_line_MHz": 37.8}, "Pd2": {"Vzz_1e21_V_per_m2": -7.11, "asymmetry": 0.65, "isotope": "105Pd", "quadrupole_coupling_size_MHz": 113, "highest_NQR_line_MHz": 31.8}, "Ge": {"Vzz_1e21_V_per_m2": -11.7, "asymmetry": 0.41, "isotope": "73Ge", "quadrupole_coupling_size_MHz": 55.4, "highest_NQR_line_MHz": 9.1}, "Bi": {"Vzz_1e21_V_per_m2": 18.1, "asymmetry": 0.95, "Vzz_axis": "at 75° to its shortest bond (to Pd)", "isotope": "209Bi", "quadrupole_coupling_size_MHz": 185, "highest_NQR_line_MHz": 28.4}}}, "ground_state": {"method": "r²SCAN", "program": "our DFT code", "energy_above_hull_meV_per_atom": 33, "magnetic_order": "none"}, "notes_on_the_results": {"notes": ["By Löwdin's projections, Bi's p orbital along the axis of Vzz holds 1.18 electrons, and the two across it 1.20 each on average. These counts move charge from anions to cations, so they compare only between sites with like neighbours, and to about 0.03 electron. In our tests an imbalance of under 0.2 electron followed the gradient poorly.", "The gradient at Pd1 and Pd2 is what is left of large parts that cancel. In our repeats of gradients over 0.3 × 10²¹ V/m² that passed our other checks, our DFT code's and VASP's sizes differed by over a quarter at 3 of 36 sites of Pd and 12 of 55 of Pt.", "At Ba, Pd1, Pd2 and Ge, a coarser mesh of k-points may change the gradient by up to a quarter, or by 0.04 × 10²¹ V/m² where it is small.", "Where the asymmetry is near 1, Vzz's sign and axis say little."]}, "run_times": {"this_property": ["Our DFT code, r²SCAN single point with electric field gradients, 2 runs (10 atoms, 800 eV cutoff): 98 s (864 k-points) and 2.3 min (1,680 k-points) on 16 vCPUs (AMD EPYC).", "Our DFT code, r²SCAN single point (10 atoms, 384 k-points): 20 s on 16 vCPUs (AMD EPYC).", "Together these used 68 vCPU-minutes."]}}